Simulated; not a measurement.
{"formula": "LaScTiIr2", "space_group": "I-4m2", "property": "electric field gradients and quadrupole couplings", "method": {"name": "r²SCAN", "program": "dft", "known_error": "These runs use's own PAW data, which differ from the ground state's."}, "notes": ["The gradients are for atoms at rest. Vzz is the tensor's principal value of largest size. A coupling is the size of eQVzz/h, for the isotope's tabulated quadrupole moment Q (Stone, IAEA, INDC(NDS)-0833, 2021).", "Spin–orbit coupling is left out, which can move the gradients at and beside Ir. In our tests it moved some heavy elements' by next to nothing, and Bi's in Bi₂Se₃ by over half."], "caution": "Some of these results are doubtful; see the notes after them.", "structure": {"cell": {"a": 4.293, "c": 11.383}, "sites": [["La", "2a", 0, 0, 0], ["Sc", "2c", 0, 0.5, 0.25], ["Ti", "2d", 0, 0.5, 0.75], ["Ir", "4e", 0, 0, 0.3823]], "relaxed_in": "r²SCAN", "starting_structure": "a calculated one from the Alexandria database"}, "values": {"sites": {"La": {"Vzz_1e21_V_per_m2": 4.5, "asymmetry": 0.0, "isotope": "139La", "quadrupole_coupling_size_MHz": 22.4, "highest_NQR_line_MHz": 4.8}, "Sc": {"Vzz_1e21_V_per_m2": 2.94, "asymmetry": 0.0, "isotope": "45Sc", "quadrupole_coupling_size_MHz": 15.7, "highest_NQR_line_MHz": 3.35}, "Ti": {"Vzz_1e21_V_per_m2": 1.92, "asymmetry": 0.0, "isotope": "49Ti", "quadrupole_coupling_size_MHz": 11.5, "highest_NQR_line_MHz": 2.46}, "Ir": {"Vzz_1e21_V_per_m2": -29.9, "asymmetry": 0.24, "Vzz_axis": "along c (towards a neighbouring Ir)", "isotope": "191Ir", "quadrupole_coupling_size_MHz": 590, "highest_NQR_line_MHz": 298}}}, "ground_state": {"method": "r²SCAN", "program": "dft", "energy_above_hull_meV_per_atom": 52, "magnetic_order": "none"}, "notes_on_the_results": {"notes": ["By Löwdin's projections in the DFT code, Ir's d orbitals hold 8.11 electrons, and dxy + dx²−y² − (dxz + dyz)/2 − dz² is +0.06, with z along the axis of Vzz. These counts move charge from anions to cations, so they compare only between sites with like neighbours, and to about 0.03 electron. A positive imbalance makes Vzz more positive, but uneven p orbitals, which aren't counted, often outweigh it.", "The gradient at Ir is less sure than the known error says.", "At La, Sc and Ti, a coarser mesh of k-points may change the gradient by up to a quarter, or by 0.04 × 10²¹ V/m² where it is small."]}, "run_times": {"this_property": ["r²SCAN single point with electric field gradients (5 atoms, 4,000 k-points): 2.6 min on 4 vCPUs (Intel Xeon).", "r²SCAN single point with electric field gradients on a coarser k-mesh as a check (5 atoms, 1,944 k-points): 23 s on 4 vCPUs (Intel Xeon).", "r²SCAN single point (5 atoms, 864 k-points): 19 s on 4 vCPUs (AMD EPYC).", "Together these used 13 vCPU-minutes."]}}